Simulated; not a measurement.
{"formula": "La2OS2", "space_group": "Cmc2_1", "property": "Bader charges", "method": {"name": "r²SCAN, with Bader's analysis of the density", "program": "our DFT code", "known_error": "In our tests on over 100 crystals, our DFT code's and VASP's mean charges of an element differed by 0.01 e in the median, and by about 0.3 e at most, in perchlorates, where our DFT code's match a calculation with all the electrons."}, "notes": ["Sites are numbered by element in the order of the structure's list, and are given only where an element's atoms differ by 0.05 e or more.", "A Bader charge is not an oxidation state: in a salt it's usually smaller, and in an alloy it also counts how the atoms share the space.", "Our own script averages the atoms' charges, and gives any maximum of the density on a bond between two like atoms of a non-metal or metalloid to those atoms.", "The remaining notes are on the crystal's structure and ground state.", "The gap in r²SCAN is typically 20 to 30% too narrow, by our tests."], "caution": "The crystal's structure or ground state is in some doubt; see the notes after the results.", "structure": {"cell": {"a": 4.094, "b": 15.524, "c": 7.29}, "sites": [["La", "4a", 0, 0.0554, 0], ["La", "4a", 0, 0.3373, 0.097], ["O", "4a", 0, 0.0949, 0.6653], ["S", "4a", 0, 0.298, 0.4837], ["S", "4a", 0, 0.4601, 0.8024]], "relaxed_in": "r²SCAN", "starting_structure": "a calculated one from the Alexandria database"}, "values": {"mean_charges_e": {"La": 2.0, "O": -1.35, "S": -1.32}, "charges_of_unlike_sites_e": {"S1": -1.35, "S2": -1.3}, "mean_basin_volumes_Å3": {"La": 20.4, "O": 14.1, "S": 30.4}}, "ground_state": {"method": "r²SCAN", "program": "our DFT code", "energy_above_hull_meV_per_atom": 29, "magnetic_order": "none"}, "notes_on_the_results": {"notes": ["The remaining notes are on the crystal's structure and ground state.", "The crystal lies 29 meV per atom above another structure of this formula, one from the Materials Project in space group P2_1/c."]}, "run_times": {"this_property": ["Our DFT code, r²SCAN single point with Bader charges (10 atoms, 162 k-points): 23 s on 4 vCPUs (AMD EPYC)."]}}